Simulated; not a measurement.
{"formula": "Tl2HfSe3", "space_group": "P2_1/m", "property": "point defect", "of": {"defect": "Gd on Hf's site"}, "method": {"name": "HSE06 supercell at one k-point, with the atoms held where r²SCAN+rVV10 left them after a search in PBEsol, and corrected for its size, with the 4f electrons of Gd held in the core, as many as Gd³⁺ has", "program": "VASP 6.6.1, with our DFT code for the band gap and the permittivities, and pydefect 0.10.1 for the correction", "known_error": "This sort of defect wasn't checked systematically, but donors' levels deeper than 0.1 eV were 0.3 eV from measured ones on average, and anion vacancies' 0.5 eV; any level at which the 4f shell of Gd gains or loses an electron is missing, and so is any charge that needs one."}, "notes": ["Charges from +1 to −1 were calculated, in a supercell of 48 atoms whose images lie 11.3 Å apart. There, at one mean-value k-point, away from Γ, VASP relaxed eight defect structures with PBEsol, and then, with r²SCAN+rVV10, the best at each charge that the defect held. A relaxation stops, often at its first step in the second functional, once it is predicted to gain under 4 meV more in the first or 8 meV in the second, and that gain is counted. One that runs out of steps may have up to 50 meV left. The size correction (after Kumagai and Oba) uses a static permittivity of 21 to 29 by axis.", "The 4f electrons of Gd are held in the core, so any band edge, level or trapping that they would bring is left out.", "Only the nearest neighbours are listed, so longer bonds may be left out.", "A shallow level's depth isn't the hybrid's own, since the model takes its mass and permittivity from the study in r²SCAN.", "The remaining notes are on the crystal's structure and ground state.", "Without spin–orbit coupling, a narrow gap in r²SCAN+rVV10 of a compound of Sb, Te, Hg or Tl can be too wide as well as too narrow.", "With spin–orbit coupling a gap in r²SCAN+rVV10 is usually too narrow, so it needn't be nearer the real one than the gap without."], "caution": "Some of these results are doubtful; see the notes after them.", "values": {"host_band_gap_eV": 1.02, "stable_charges": [0, -1], "transition_levels": [{"charges": "0/-1", "above_valence_band_eV": 0.0, "below_conduction_band_eV": 1.02, "kind": "shallow acceptor"}]}, "structure": {"cell": {"a": 8.146, "b": 3.882, "c": 10.623, "beta": 97.39}, "sites": [["Tl", "2e", 0.0639, 0.25, 0.1587], ["Tl", "2e", 0.7504, 0.25, 0.5038], ["Hf", "2e", 0.4101, 0.25, 0.8345], ["Se", "2e", 0.1307, 0.25, 0.69], ["Se", "2e", 0.4526, 0.25, 0.2891], ["Se", "2e", 0.6913, 0.25, 0.0139]], "relaxed_in": "r²SCAN+rVV10", "starting_structure": "a measured one from the Crystallography Open Database"}, "ground_state": {"method": "r²SCAN+rVV10", "program": "our DFT code", "energy_above_hull_meV_per_atom": 0, "magnetic_order": "none"}, "notes_on_the_results": {"notes": ["VASP then ran HSE06 on two of the defect's structures and on the perfect cell, with the atoms held. Those are the states that were stable in r²SCAN or might become so, and the hybrid hasn't tested any other charge. The valence-band top is the perfect cell's highest level, moved by r²SCAN's step from its k-point to the true top, and the gap of 1.0 eV is HSE06's by our DFT code. These values leave out spin–orbit coupling, which narrows the ground state's gap by 0.13 eV.", "As the Fermi level rises through the gap, the defect's charge goes from 0 to −1. (0/−1) is shallow: no deeper state of its hole was found, and a hydrogen-like model with a calculated band mass of 0.32 free-electron masses binds it by under 0.01 eV. No positive state was found to be stable in the gap.", "Counting from the valence-band top, the study from r²SCAN+rVV10's energies, in the same gap, has (0/−1) shallow, under 0.01 eV from the valence-band top by a hydrogen-like model.", "At a charge of −1, it has 6 Se at 2.81 to 2.90 Å, where Hf had 6 Se at 2.58 to 2.78 Å.", "In HSE06 some of the charge is in a band at a charge of 0, so that state is left out.", "These further numbers aren't settled. A state at a charge of 0 isn't counted, since some of the charge is in a band. If it is counted, then by HSE06's own states, at 0 and −1, (0/−1) lies 0.16 eV inside the valence band. The energy of so spread a hole depends on the cell. At its one k-point, the perfect crystal's highest filled level lies 0.33 eV below the valence-band top, and the hole gains up to 0.10 eV by exchange with itself."]}, "run_times": {"this_property": ["Our DFT code, r²SCAN single point, 2 runs (12 atoms): 16 s (30 k-points) and 35 s (120 k-points) on 4 vCPUs (AMD EPYC).", "Our DFT code, r²SCAN single point with band energies (12 atoms, 72 k-points, bands at 137 k-points): 18 s on 16 vCPUs (AMD EPYC).", "Our DFT code, r²SCAN single point with band energies (12 atoms, 72 k-points, bands at 28 k-points): 30 s on 4 vCPUs (AMD EPYC).", "Our DFT code, HSE06 single point with band energies (12 atoms, 48 k-points, bands at 1 k-point): 3.3 min on 16 vCPUs (AMD EPYC).", "Our DFT code, r²SCAN single point with band energies (12 atoms, 70 k-points, bands at 4 k-points): 19 s on 4 vCPUs (AMD EPYC).", "Our DFT code, r²SCAN DFPT Γ-point phonons, permittivity and Born charges with their ground state (12 atoms, 72 k-points, 270-point k-mesh for the density and further k-points of its own for the field's response): 11 s on one H100 GPU.", "pydefect, finite-size charge corrections, 8 runs: 2 s each on 4 vCPUs (AMD EPYC), summing to 16 s.", "Its runs, timed or not, include those on the perfect crystal, and the semilocal search for the defect's structures."]}}